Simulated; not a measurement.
{"formula": "ZnSiAsP", "space_group": "Cc", "property": "lattice thermal conductivity", "of": {"temperature_K": 300}, "method": {"name": "the phonons' Boltzmann equation with three-phonon, four-phonon and isotope scattering, and wave-like tunnelling between branches, on forces from r²SCAN", "program": "The DFT code, phono3py 4.13 and FourPhonon 1.3, with our own scripts for the force constants", "known_error": "In our test of r²SCAN near 300 K on 44 crystals that are bonded in three dimensions, it lay typically 13% above single crystals' measured values and 50% above polycrystals', and one in ten was off by a factor of 2."}, "notes": ["As and P are ordered here on sites with like surroundings, over which a real sample may mix them at random. The conductivity is the ordered model's. Scattering by disorder is left out, so the disordered alloy's may be several times lower, above all where it mixes unlike masses.", "The conductivity is a mean over directions, for the perfect lattice as it is at 0 K, whether or not that survives to this temperature.", "The force constants were fitted to the forces in 178 randomly displaced supercells, with Born charges found by perturbation theory with r²SCAN.", "The strongest bonds set the cubic forces' share, which says little of a loosely held atom.", "The carriers' medians are weighted by the heat that each mode carries, and that of the free path needn't be the product of the other two. These medians follow whichever modes still carry the heat, so more scattering can raise them.", "Branches are counted from the lowest at each wavevector.", "The phonons' mesh has 1,458 wavevectors, and a listed mode's share of the heat is that of all its equivalent wavevectors together. The modes nearest Γ also stand for the longer waves that the mesh misses, so their shares, and those of the lowest frequencies, depend on the mesh.", "The grains' walls are taken to scatter every phonon. The values by axis within one grain have the bulk crystal's tunnelling.", "Wavevectors q are in the reciprocal axes of the conventional cell. After ≡ comes the shortest equivalent one.", "The remaining notes are on the crystal's structure and ground state.", "The gap in r²SCAN is typically 20 to 30% too narrow, by our tests."], "values": {"conductivity_W_per_m_K": 22, "conductivity_by_axis_W_per_m_K": {"a": 22, "b": 21, "c": 24}, "isotopically_pure_conductivity_W_per_m_K": 23, "conductivity_in_100_nm_grains_W_per_m_K": 6.8, "conductivity_by_axis_within_one_100_nm_grain_W_per_m_K": {"a": 7.1, "b": 6.4, "c": 6.9}, "frequency_below_which_heat_is_carried_in_100_nm_grains_cm-1": {"50%": 73, "90%": 180}, "percent_of_heat_by_the_lowest_three_branches_in_100_nm_grains": 66, "lattice_thermal_diffusivity_mm2_per_s": 13, "isochoric_heat_capacity_MJ_per_m3_K": 1.79, "heat_carriers": {"median_free_path_nm": 380, "median_speed_km_per_s": 3.2, "median_lifetime_ps": 110, "percent_of_heat_capacity_that_carries_half_the_heat": 0.52}, "frequency_below_which_heat_is_carried_cm-1": {"50%": 48, "90%": 102}, "percent_of_heat_by_frequency_cm-1": {"0 to 20": 10, "20 to 40": 29, "40 to 60": 29, "60 to 80": 18, "80 to 100": 4, "100 to 120": 2, "120 to 140": 2, "140 to 160": 1, "over 160": 5}, "percent_of_heat_by_branch": {"1": 35, "2": 32, "3": 22, "4": 1, "5": 2, "6": 1, "7 to 24": 8}, "modes_that_carry_the_most_heat": [{"branch": 3, "at": "q = (1/9, 1/9, 0)", "equivalent_wavevectors": 4, "frequency_cm-1": 46, "speed_km_per_s": 5.9, "lifetime_ps": 140, "percent_of_heat": 2.4}, {"branch": 2, "at": "q = (1/9, 0, −1/9)", "equivalent_wavevectors": 2, "frequency_cm-1": 20, "speed_km_per_s": 3.3, "lifetime_ps": 670, "percent_of_heat": 2.2}, {"branch": 1, "at": "q = (0, 1/9, 0)", "equivalent_wavevectors": 2, "frequency_cm-1": 14, "speed_km_per_s": 3.0, "lifetime_ps": 1000, "percent_of_heat": 2.2}, {"branch": 3, "at": "q = (0, 0, 1/9)", "equivalent_wavevectors": 2, "frequency_cm-1": 39, "speed_km_per_s": 5.4, "lifetime_ps": 240, "percent_of_heat": 2.2}, {"branch": 3, "at": "q = (1/9, 1/9, −1/9)", "equivalent_wavevectors": 4, "frequency_cm-1": 46, "speed_km_per_s": 5.8, "lifetime_ps": 130, "percent_of_heat": 2.1}, {"branch": 3, "at": "q = (1/9, 0, 0)", "equivalent_wavevectors": 2, "frequency_cm-1": 38, "speed_km_per_s": 6.4, "lifetime_ps": 160, "percent_of_heat": 2.1}, {"branch": 2, "at": "q = (0, 0, 1/9)", "equivalent_wavevectors": 2, "frequency_cm-1": 27, "speed_km_per_s": 3.8, "lifetime_ps": 460, "percent_of_heat": 2.0}, {"branch": 2, "at": "q = (0, 1/9, 1/9)", "equivalent_wavevectors": 4, "frequency_cm-1": 30, "speed_km_per_s": 3.4, "lifetime_ps": 340, "percent_of_heat": 2.0}], "heat_capacity_weighted_anharmonic_linewidth_percent_of_frequency": 0.7, "cubic_forces_at_classical_thermal_displacements_percent_of_harmonic": 16, "four_phonon_percent_of_heat_carrying_phonons_scattering": 6, "tunnelling_percent_of_conductivity": 0}, "structure": {"cell": {"a": 7.771, "b": 7.766, "c": 6.576, "beta": 125.75}, "sites": [["Zn", "4a", 0, 0.1338, 0], ["Si", "4a", 0.0137, 0.3803, 0.4998], ["As", "4a", 0.1403, 0.1307, 0.7499], ["P", "4a", 0.1256, 0.3842, 0.2502]], "relaxed_in": "r²SCAN", "starting_structure": "a calculated one from the Open Quantum Materials Database"}, "ground_state": {"method": "r²SCAN", "program": "dft", "energy_above_hull_meV_per_atom": 4, "magnetic_order": "none"}, "notes_on_the_results": {"notes": ["The conductivity would be 7% higher without four-phonon scattering, and 1% lower in the relaxation-time approximation.", "Our own correction for the longest sound waves, which phono3py's mesh samples poorly, gives 15% of the conductivity.", "By the fitted force constants, the lowest optical mode at Γ is 92 cm⁻¹, moving the atoms mostly along a, with 58% of its kinetic energy on Zn and 32% on As; and the lowest mode of the waves that double the cell, at the zone-boundary point q = (1, 0, 0) ≡ (0, 1, 0), is 72 cm⁻¹, with 53% of its kinetic energy on Zn and 41% on As.", "A separate calculation of its harmonic spectrum, by frozen waves, found no imaginary mode at its own wavevectors."]}, "run_times": {"this_property": ["Drawing of randomly displaced supercells: 2 s on 4 vCPUs (AMD EPYC).", "r²SCAN single point, 74 runs: from 8 s (40 atoms, 9 k-points) to 21 s (40 atoms, 12 k-points) on 16 vCPUs (AMD EPYC), summing to 16 min.", "r²SCAN single point, 108 runs: from 13 s (24 atoms, 12 k-points) to 36 s (32 atoms, 12 k-points) on 4 vCPUs (AMD EPYC), summing to 44 min.", "r²SCAN DFPT permittivity and Born charges with their ground state (8 atoms, 128 k-points, 432-point k-mesh for the density and further k-points of its own for the field's response): 2.7 min on 16 vCPUs (Intel Xeon).", "phono3py and FourPhonon, phonon Boltzmann transport with three-phonon scattering and randomly sampled four-phonon processes, after a fit of force constants to given forces (8 atoms, 1,458 three-phonon q-points): 4.9 min on 16 vCPUs (AMD EPYC).", "Together these used 9.3 vCPU-hours."]}}